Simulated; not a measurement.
{"formula": "Ag2PbSiF8", "space_group": "P2/m", "property": "effective masses", "method": {"name": "r²SCAN without spin–orbit coupling or phonons, as the bare bands' conductivity masses, averaged over each edge's carriers at 300 K", "program": "The DFT code and BoltzTraP2 26.3.1"}, "notes": ["A carrier's mass is the harmonic mean over directions.", "The distance to the next band is the least at one k-point, among the states within 0.1 eV of the edge.", "A density-of-states mass gives the effective density of states at 300 K, and can lie under the conductivity mass where a band isn't parabolic.", "Spin–orbit coupling on its heavy atoms can change the masses markedly.", "Values are capped at 50 mₑ. A heavier mass is only rough, and the interpolation's noise can make it far too light.", "Coordinates of k are in the reciprocal axes of the conventional cell.", "The remaining notes are on the crystal's structure and ground state.", "r²SCAN puts Cu's and Ag's filled d levels too high, so such a compound's gap is typically 1 to 2 eV too narrow, and can close.", "With spin–orbit coupling a gap in r²SCAN is usually too narrow, so it needn't be nearer the real one than the gap without."], "caution": "Some of these results are doubtful; see the notes after them.", "structure": {"cell": {"a": 4.373, "b": 7.19, "c": 5.488, "beta": 97.59}, "sites": [["Ag", "2i", 0, 0.2631, 0], ["Pb", "1g", 0.5, 0, 0.5], ["Si", "1h", 0.5, 0.5, 0.5], ["F", "2m", -0.021, 0, 0.2547], ["F", "2n", 0.1654, 0.5, 0.3115], ["F", "4o", 0.3741, 0.3287, 0.678]], "relaxed_in": "r²SCAN", "starting_structure": "a calculated one from the Alexandria database"}, "values": {"electron_mass_mₑ": 0.87, "electron_masses_by_direction_mₑ": {"at 12° from the normal to the bc plane": 0.63, "at 12° from c": 0.77, "along b": 1.8}, "electron_density_of_states_mass_mₑ": 0.93, "effective_density_of_conduction_states_at_300_K_per_cm3": 2.2e+19, "conduction_bottom_at": "zone-boundary point k = (0, 0, 0.5)", "distance_to_the_next_conduction_band_eV": 2.31, "hole_mass_mₑ": 14, "hole_masses_by_direction_mₑ": {"along b": 7.4, "at 7° from c": 15, "at 7° from the normal to the bc plane": "over 50"}, "hole_density_of_states_mass_mₑ": 12, "effective_density_of_valence_states_at_300_K_per_cm3": 1e+21, "valence_top_at": "Γ", "distance_to_the_next_valence_band_eV": 0.27}, "ground_state": {"method": "r²SCAN", "program": "dft", "energy_above_hull_meV_per_atom": 55, "magnetic_order": "none"}, "notes_on_the_results": {"notes": ["Holes, whose edge lies at Γ: 7.38 mₑ along b, 14.8 at 7° from c and 75 at 7° from the normal to the bc plane, with a harmonic mean of 13.9. Their density-of-states mass, with all bands and valleys, is 11.6 mₑ. At the edge's own wavevector, the next band lies 0.43 eV lower. Among the states within 0.1 eV of the edge, that vertical distance falls to about 0.27 eV."], "on_the_method": {"known_error": "We have no test on bands as narrow as its holes', whose masses depend strongly on the functional, and whose real carriers often hop as small polarons."}}, "run_times": {"this_property": ["r²SCAN single point with band energies, 5 runs (12 atoms, 60 k-points): from 7 s (bands at 272 k-points) to 24 s (bands at 320 k-points) on 16 vCPUs (Intel Xeon), summing to 61 s.", "BoltzTraP2, band interpolation and Boltzmann transport (12 atoms, 3 bands, 596 irreducible k-points): 7 s on 4 vCPUs (Intel Xeon).", "Together these used 17 vCPU-minutes."]}}